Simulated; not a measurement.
{"material": "Mg(0001) on Ti-ended Ti₂GaC(0001) (211 MAX structure)", "family": "metal films on conducting carbides and nitrides", "design": {"metal": "Mg(0001)", "substrate": "Ti2GaC(0001):Ti"}, "interface": "Mg(0001) on Ti-ended Ti₂GaC(0001) (211 MAX structure)", "metal_structure": "hcp", "model": "A clean film on a clean face, at 0 K. It is strained to a common cell with at least six of its atoms to a layer, and never to a smaller one or a multiple of that, even where the two lattices match, so it usually meets the face at many different sites. The work of adhesion is the work to part them, or twice the metal's surface energy if that is less. The contact angle follows from it by the Young–Dupré equation.", "method": "r²SCAN+rVV10 with PAW at 450 eV, in the DFT code. The learned potential PET-MAD searched for the face's reconstruction and the film's placing, and DFT relaxed the lowest that it found, with the ceramic's lower half held and the film's outer layers rigid. There is no dipole correction. Each material's crystal and surface energy, and an insulator's band edges, were calculated once beforehand, and aren't among this design's timed runs.", "check_against_measurements": {"summary": "The work of adhesion was compared with published wetting, mostly read at second hand (Samsonov 1980, Xiao 1996, Nicholas 1998, Frage 2002, and others). Nearly all is of liquid drops, whose works were divided by 0.78, the median ratio of the liquids' measured tensions to the calculated surface energies. Only six pairs on these crystals were scored, too few for a verdict. Changes between Ag, Cu, Co and Ni on TiN were 0.89 J/m² off, against 1.68 for predicting none. The one change of substrate was 2.7 J/m² off, against a single doubtful angle for Co on ZrN, so the least change is supported only for a change of metal. On TiN and TiC, Ag, Cu, Co and Sn came out 0.5 to 1.2 J/m² too high. Pairs that reacted in the laboratory or were disputed were left out, though some are allowed here, such as Co on TiC. The angle was not scored, and the height is unchecked. Those six are all on the rock salt structure. Two that were found later, Cu on Mo₂C and Ag on Ti₂SnC, were missed by 0.1 and 0.2 J/m². The second was calculated to wet fully, so its value is just twice silver's surface energy. The other structures are unchecked, as are films of Sb, Bi and compounds.", "properties": {"work of adhesion": {"bar": "missed, with an error in a change of 1.30 J/m² where at most 0.45 was allowed, on 4 independent changes where 8 were needed", "least_change_taken_as_resolved": "1.5 J/m²"}}}, "warnings": ["This face's ending names its highest atoms, or an ionic crystal's highest cation, which needn't make up its whole outer plane."], "caution": "Some of these results are doubtful; see the notes after them.", "work_of_adhesion_J_per_m2": 1.33, "work_to_part_J_per_m2": 2.66, "work_to_part_before_sides_relax_J_per_m2": 2.73, "work_to_part_by_PET_MAD_J_per_m2": 2.61, "given_back_as_sides_relax_J_per_m2": {"film": 0.05, "ceramic": 0.01}, "contact_angle_degrees": 0, "metal_surface_energy_J_per_m2": 0.66, "ceramic_surface_energy_mean_of_both_faces_J_per_m2": 2.48, "first_layer_above_highest_ceramic_atom_angstrom": 2.63, "first_layer_to_nearest_ceramic_atom": {"Mg–Ti": {"least_angstrom": 2.84, "mean_angstrom": 2.92, "film_atoms": 7, "film_atoms_near_the_least": 7, "near_means_within_angstrom": 0.35}, "Mg–C": {"least_angstrom": 3.72, "mean_angstrom": 3.89, "film_atoms": 7, "film_atoms_near_the_least": 7, "near_means_within_angstrom": 0.35}, "Mg–Ga": {"least_angstrom": 7.18, "mean_angstrom": 7.2, "film_atoms": 7, "film_atoms_near_the_least": 7, "near_means_within_angstrom": 0.35}}, "in_the_top_angstrom_of_a_cell_of_the_bare_face": "1 Ti", "area_angstrom2": 56.8, "film_principal_strains": [-0.0385, -0.0385], "angle_as_laid_between_film_shortest_in_plane_bond_and_face_shortest_repeat_degrees": 21.8, "k_mesh": [4, 4, 1], "crystals": ["Ti₂GaC is indexed in P63/mmc, with a = 3.061 Å, c = 13.313 Å, as DFT relaxed it. It started from the Materials Project's entry mp-12537, which PET-MAD relaxed first."], "structure_relaxed_by_PET_MAD": {"cell_angstrom": [[-7.653, 2.651, 0.0], [-6.122, -5.302, 0.0], [0.0, 0.0, 32.547]], "elements": ["Ti", "Ti", "Ti", "Ti", "Ti", "Ti", "Ti", "C", "C", "C", "C", "C", "C", "C", "Ti", "Ti", "Ti", "Ti", "Ti", "Ti", "Ti", "Ga", "Ga", "Ga", "Ga", "Ga", "Ga", "Ga", "Ti", "Ti", "Ti", "Ti", "Ti", "Ti", "Ti", "C", "C", "C", "C", "C", "C", "C", "Ti", "Ti", "Ti", "Ti", "Ti", "Ti", "Ti", "Ga", "Ga", "Ga", "Ga", "Ga", "Ga", "Ga", "Mg", "Mg", "Mg", "Mg", "Mg", "Mg", "Mg", "Mg", "Mg", "Mg", "Mg", "Mg", "Mg", "Mg", "Mg", "Mg", "Mg", "Mg", "Mg", "Mg", "Mg", "Mg", "Mg", "Mg", "Mg", "Mg", "Mg", "Mg"], "positions_angstrom": [[-9.184, -3.533, 16.584], [-7.651, -0.84, 16.574], [-6.164, -3.555, 16.578], [-4.563, -0.933, 16.569], [-10.725, -0.904, 16.578], [-1.519, -0.888, 16.58], [-6.083, 1.77, 16.579], [-10.705, -2.658, 15.433], [-9.181, -0.004, 15.453], [-7.658, -2.64, 15.464], [-6.102, -0.008, 15.469], [-4.601, -2.674, 15.454], [-3.058, -0.011, 15.463], [-6.114, -5.31, 15.458], [-4.583, 0.869, 14.302], [-9.177, -1.768, 14.3], [-7.654, -4.424, 14.307], [-6.123, -1.773, 14.308], [-12.248, -1.776, 14.298], [-3.057, -1.778, 14.301], [-7.642, 0.882, 14.304], [-9.179, -3.536, 12.119], [-7.646, -0.88, 12.119], [-6.13, -3.53, 12.12], [-4.595, -0.89, 12.119], [-10.714, -0.885, 12.116], [-1.527, -0.883, 12.122], [-6.12, 1.76, 12.118], [-4.592, 0.884, 9.931], [-9.184, -1.767, 9.931], [-7.653, -4.418, 9.931], [-6.122, -1.767, 9.931], [-12.245, -1.767, 9.931], [-3.061, -1.767, 9.931], [-7.653, 0.884, 9.931], [-10.714, -2.651, 8.8], [-9.183, 0.0, 8.8], [-7.653, -2.651, 8.8], [-6.122, 0.0, 8.8], [-4.592, -2.651, 8.8], [-3.061, 0.0, 8.8], [-6.122, -5.302, 8.8], [-9.183, -3.534, 7.637], [-7.652, -0.883, 7.637], [-6.122, -3.534, 7.637], [-4.591, -0.883, 7.637], [-10.714, -0.883, 7.637], [-1.53, -0.883, 7.637], [-6.122, 1.768, 7.637], [-4.593, 0.884, 5.5], [-9.184, -1.767, 5.5], [-7.654, -4.418, 5.5], [-6.123, -1.767, 5.5], [-12.246, -1.767, 5.5], [-3.062, -1.767, 5.5], [-7.654, 0.884, 5.5], [-18.712, -2.863, 19.264], [-13.465, -3.805, 19.162], [-15.734, -1.924, 19.139], [-18.169, 0.03, 19.161], [-12.744, -0.701, 19.209], [-21.415, -4.347, 19.273], [-16.181, -4.89, 19.142], [-16.828, -3.287, 21.815], [-19.256, -1.357, 21.851], [-13.994, -2.127, 21.808], [-16.41, -0.277, 21.847], [-11.124, -1.001, 21.84], [-19.663, -4.415, 21.868], [-14.416, -5.181, 21.826], [-18.569, -3.035, 24.484], [-13.322, -3.792, 24.484], [-15.727, -1.899, 24.484], [-18.132, -0.005, 24.484], [-12.884, -0.762, 24.484], [-21.412, -4.171, 24.484], [-16.164, -4.928, 24.484], [-16.82, -3.287, 27.047], [-19.225, -1.394, 27.047], [-13.978, -2.151, 27.047], [-16.383, -0.258, 27.047], [-11.135, -1.015, 27.047], [-19.663, -4.424, 27.047], [-14.415, -5.181, 27.047]]}, "structure_relaxed_by_DFT": {"cell_angstrom": [[-7.653, 2.651, 0.0], [-6.122, -5.302, 0.0], [0.0, 0.0, 32.547]], "elements": ["Ti", "Ti", "Ti", "Ti", "Ti", "Ti", "Ti", "C", "C", "C", "C", "C", "C", "C", "Ti", "Ti", "Ti", "Ti", "Ti", "Ti", "Ti", "Ga", "Ga", "Ga", "Ga", "Ga", "Ga", "Ga", "Ti", "Ti", "Ti", "Ti", "Ti", "Ti", "Ti", "C", "C", "C", "C", "C", "C", "C", "Ti", "Ti", "Ti", "Ti", "Ti", "Ti", "Ti", "Ga", "Ga", "Ga", "Ga", "Ga", "Ga", "Ga", "Mg", "Mg", "Mg", "Mg", "Mg", "Mg", "Mg", "Mg", "Mg", "Mg", "Mg", "Mg", "Mg", "Mg", "Mg", "Mg", "Mg", "Mg", "Mg", "Mg", "Mg", "Mg", "Mg", "Mg", "Mg", "Mg", "Mg", "Mg"], "positions_angstrom": [[-9.181, -3.533, 16.584], [-7.652, -0.839, 16.572], [-6.166, -3.549, 16.58], [-4.569, -0.926, 16.569], [-10.724, -0.9, 16.579], [-1.522, -0.886, 16.586], [-6.085, 1.769, 16.582], [-10.706, -2.654, 15.443], [-9.185, 0.0, 15.457], [-7.66, -2.637, 15.463], [-6.105, -0.003, 15.465], [-4.602, -2.67, 15.459], [-3.058, -0.008, 15.464], [-6.115, -5.306, 15.466], [-4.583, 0.874, 14.308], [-9.18, -1.766, 14.306], [-7.655, -4.422, 14.312], [-6.124, -1.771, 14.313], [-12.248, -1.773, 14.307], [-3.057, -1.775, 14.308], [-7.645, 0.887, 14.311], [-9.177, -3.542, 12.124], [-7.651, -0.879, 12.124], [-6.129, -3.54, 12.125], [-4.588, -0.891, 12.124], [-10.715, -0.883, 12.122], [-1.528, -0.883, 12.126], [-6.124, 1.765, 12.124], [-4.592, 0.884, 9.931], [-9.184, -1.767, 9.931], [-7.653, -4.418, 9.931], [-6.122, -1.767, 9.931], [-12.245, -1.767, 9.931], [-3.061, -1.767, 9.931], [-7.653, 0.884, 9.931], [-10.714, -2.651, 8.8], [-9.183, 0.0, 8.8], [-7.653, -2.651, 8.8], [-6.122, 0.0, 8.8], [-4.592, -2.651, 8.8], [-3.061, 0.0, 8.8], [-6.122, -5.302, 8.8], [-9.183, -3.534, 7.637], [-7.652, -0.883, 7.637], [-6.122, -3.534, 7.637], [-4.591, -0.883, 7.637], [-10.714, -0.883, 7.637], [-1.53, -0.883, 7.637], [-6.122, 1.768, 7.637], [-4.593, 0.884, 5.5], [-9.184, -1.767, 5.5], [-7.654, -4.418, 5.5], [-6.123, -1.767, 5.5], [-12.246, -1.767, 5.5], [-3.062, -1.767, 5.5], [-7.654, 0.884, 5.5], [-18.668, -2.875, 19.302], [-13.45, -3.825, 19.191], [-15.712, -1.913, 19.158], [-18.168, 0.027, 19.154], [-12.749, -0.726, 19.24], [-21.42, -4.33, 19.29], [-16.185, -4.894, 19.172], [-16.829, -3.29, 21.83], [-19.273, -1.352, 21.854], [-13.996, -2.131, 21.817], [-16.418, -0.293, 21.841], [-11.119, -1.006, 21.84], [-19.666, -4.42, 21.865], [-14.423, -5.193, 21.833], [-18.578, -3.026, 24.452], [-13.33, -3.784, 24.452], [-15.735, -1.89, 24.452], [-18.14, 0.003, 24.452], [-12.893, -0.754, 24.452], [-21.42, -4.162, 24.452], [-16.172, -4.92, 24.452], [-16.828, -3.279, 27.014], [-19.234, -1.385, 27.014], [-13.986, -2.143, 27.014], [-16.391, -0.249, 27.014], [-11.143, -1.006, 27.014], [-19.671, -4.415, 27.014], [-14.423, -5.172, 27.014]]}, "work_of_adhesion_is_capped": "The calculated work to part is larger than the metal's own work of cohesion, so the work of adhesion is the latter. The work to part is the interface's, and a margin of under about 0.1 J/m² doesn't settle which would break first.", "notes_on_the_results": {"known_limit": "The work to part is the strained film's, while the metal's surface energy is the unstrained one. The contact angle, the cap on the work of adhesion and any interface energy therefore mix the two, and may be biased where the strain changes the film's area by over 5%, as it does in this cell. The size of that bias wasn't calculated. "}, "run_times": ["search of a film's placings with PET-MAD (84 atoms): 32 s on 16 vCPUs (AMD EPYC).", "r²SCAN+rVV10 relaxation of a slab, 5 runs (28 to 84 atoms): 25 to 144 s each on 16 vCPUs (AMD EPYC, Intel Xeon)."]}